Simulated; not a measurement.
{"property": "adsorption energy", "adsorbate": "BCl3", "adsorbate_name": "boron trichloride", "adsorbate_formula": "BCl3", "surface": "bare Au(111)", "series": ["Adsorption of BCl3 on the close-packed faces of bare metals, changing the metal"], "definition": "The energy of the slab with one adsorbate, less those of the relaxed clean slab and the free adsorbate, so that a negative one means binding. It has no zero-point, thermal or spin–orbit term.", "method": "Plane-wave PAW DFT, with a dipole correction and Gaussian smearing of 0.2 eV, extrapolated to none. r²SCAN+rVV10 relaxed the slabs at a cutoff of 570 eV with a shifted 2×2 mesh, and their energies are single points with a shifted 4×4 mesh. rev-vdW-DF2 and vdW-DF2 each relaxed the lowest structure and its references again, with no search of its own (so a looser form may be lower in it) and with the slab scaled to its own lattice, at 510 eV (570 for vdW-DF2). The free adsorbate is in a box, at Γ with 0.01 eV of smearing. The DFT code's cutoffs are the middle of a smooth edge, and its single points have its search for lower electronic states. The slab's runs have no spin.", "slab": "The slab was cut from the bulk crystal, with 4 atomic layers. The lowest 2 are held at the bulk's places. Its cell has 64 Au, and one adsorbate on one side, which is 0.86 per nm².", "search": "The learned potential PET-MAD with D3 and another learned potential proposed poses from 208 starts and 48 further moves. DFT took a few steps in 10 trials, and went on to relax 4. The search was for the whole molecule, and didn't look for its reactions, whose products may lie much lower. Starts were put in contact, so a barrier may lie between the gas and a structure here.", "known_errors": "Against 16 measured energies of NH₃ and small organic molecules on Cu, Ag, Au and Pt, r²SCAN+rVV10 failed our check. It missed them by 0.22 eV on average (31% of their mean), always binding too strongly, and changes between like cases by 0.22 eV (42%). The other methods' errors in the energies were 11% in rev-vdW-DF2, 34% in vdW-DF2 and 55% in RPBE (4 cases). None of those adsorbates had B or Cl. Against the RPA on its own structures, on Cu, Ru, Mo and TiN, r²SCAN+rVV10 bound molecules more strongly by 0.42 eV on average (44%, in 38 cases), and atoms and radicals by 0.45 eV (12%, in 17). rev-vdW-DF2 did so by 21% and 13%. In 70 random cases, two searches that were at least as thorough as this one differed by over 0.05 eV in five (by up to 1.2 eV, or about 50%), and in a sixth only one of them found a minimum with the molecule whole. So a lower structure is missed in a few per cent or more. In 25 cases, 1.3 to 2 times the area moved the energy by 0.02 eV on average (1%), and 0.19 at most. On ten metallic faces two more held layers moved CO's and O's energies by 0.06 eV on average (2%), and by 0.13 at most.", "notes": ["The slab lacks the real face's herringbone reconstruction."], "adsorption_energy_eV": {"r²SCAN+rVV10": -0.52, "rev-vdW-DF2": -0.38, "vdW-DF2": -0.36}, "agreement": "The 3 functionals agree on the sign. They span 0.16 eV, or 31% of r²SCAN+rVV10's value.", "log10_of_the_desorption_rate_per_s": {"about": "Only an estimate, which takes the binding energy for the barrier. Its prefactor of 1e16 per second is assumed, and could be off by two or three powers of ten. Each 0.1 eV of error in the energy is about another, and r²SCAN+rVV10 mostly binds too strongly, so the true rate is probably higher, and may lie outside the range. A reaction may come first.", "150 °C": {"r²SCAN+rVV10": 10, "range_over_the_functionals": [10, 12]}, "300 °C": {"r²SCAN+rVV10": 11, "range_over_the_functionals": [11, 13]}}, "in_r²SCAN+rVV10": {"geometry": {"about": "A bond here is a distance within 0.4 Å of the sum of two covalent radii, or 0.3 Å with H.", "binding": "No atom of it is within bonding distance of the surface, and it has no ordinary hydrogen bond.", "pair_that_comes_nearest_to_a_bond_ang": {"adsorbate Cl to surface Au": 3.34}, "height_of_its_lowest_Cl_over_the_outermost_Au_ang": 3.33, "its_most_changed_bonds_free_and_adsorbed_ang": {"B–Cl": [[1.739, 1.742], [1.739, 1.741], [1.739, 1.741]]}, "largest_move_in_the_slab_but_for_H_ang": {"Au": 0.02}, "shortest_distance_to_its_periodic_images_ang": 8.58}, "parts_of_the_energy_eV": {"straining_the_slab": 0.0, "straining_the_adsorbate": 0.0, "joining_the_two_in_those_shapes": -0.52}, "rVV10's_term_within_the_whole_eV": -0.37, "bader_charges_e": {"net_on_the_adsorbate's_atoms": 0.0}, "dipole_of_the_free_adsorbate_debye": 0.0, "work_function_clean_and_covered_eV": [5.26, 5.0], "d_band_centre_of_the_clean_site_from_the_fermi_level_eV": {"Au": -3.66}, "vibrations": {"about": "Harmonic and unscaled. The slab is fixed. Modes against the surface are rough, and those under 100 cm⁻¹ aren't listed.", "free_per_cm": [956, 953, 471, 455, 254, 254], "adsorbed_per_cm": [932, 931, 467, 423, 252, 251], "change_of_zero_point_energy_on_adsorption_eV": 0.01}, "structure": {"about": "In Å, from the slab's nearest atom, with z along the outward normal.", "cell_ang": [[11.597, 0.0, 0.0], [-5.799, 10.044, 0.0], [0.0, 0.0, 28.0]], "adsorbate": ["B 1.47 -0.79 3.34", "Cl 1.46 -2.53 3.34", "Cl 2.98 0.07 3.35", "Cl -0.04 0.08 3.34"], "nearest_atoms_of_the_slab": ["Au 0.00 0.00 0.00", "Au 1.46 -2.52 0.00", "Au 2.91 0.00 0.00", "Au -1.44 2.51 0.02", "Au 4.36 2.51 0.01", "Au 5.81 0.00 0.02", "Au 1.46 2.51 0.01", "Au -2.90 0.00 0.02", "Au 2.91 -5.03 0.02", "Au 0.01 -5.03 0.01"]}}, "as_the_other_functionals_relaxed_it": {"rev-vdW-DF2": {"lattice_longer_by_percent": 0.8, "distance_from_its_Cl_to_Au_ang": 3.45}, "vdW-DF2": {"lattice_longer_by_percent": 6.2, "distance_from_its_Cl_to_Au_ang": 3.66}}, "orbital_levels_from_the_vacuum_eV": {"about": "An empty level within 1.2 eV of the vacuum is left out.", "r²SCAN+rVV10": {"free_adsorbate": {"highest_filled": -8.0, "lowest_empty": -2.4}}}, "runs_below": "They are those on the slab with its adsorbate, and any that ran out of memory. The references' had like inputs, and are left out with their warnings. The first steps were stopped after six on purpose, which the DFT code can call a failure.", "run_times": ["relaxations with a learned potential, and not DFT (68 atoms): 20 s on one shared H100.", "search for poses with the learned potential PET-MAD-S 1.6.0 and D3 (68 atoms): 540 s on 16 vCPUs (Intel Xeon).", "r²SCAN+rVV10 first steps from several poses in the DFT code, 3 runs (68 atoms): 414 to 1,165 s each on 8 vCPUs (AMD EPYC, Intel Xeon).", "r²SCAN+rVV10 relaxation, 3 runs (68 atoms): 79 to 1,868 s each on 8 vCPUs (AMD EPYC, Intel Xeon).", "r²SCAN+rVV10 forces at displaced structures, for vibrations, in the DFT code (68 atoms): 1,926 s on 8 vCPUs (AMD EPYC).", "r²SCAN+rVV10 single point (68 atoms): 338 s on 16 vCPUs (AMD EPYC).", "rev-vdW-DF2 relaxation (68 atoms): 303 s on 8 vCPUs (Intel Xeon).", "rev-vdW-DF2 single point (68 atoms): 81 s on 16 vCPUs (AMD EPYC).", "vdW-DF2 relaxation (68 atoms): 534 s on 8 vCPUs (Intel Xeon).", "vdW-DF2 single point (68 atoms): 146 s on 16 vCPUs (AMD EPYC)."]}